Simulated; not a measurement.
{"formula": "LaV2Ir2", "space_group": "I4/mmm", "property": "Bader charges", "method": {"name": "r²SCAN, with Bader's analysis of the density", "program": "our DFT code", "known_error": "In our tests on over 100 crystals, our DFT code's and VASP's mean charges of an element differed by 0.01 e in the median, and by about 0.3 e at most, in perchlorates, where our DFT code's match a calculation with all the electrons."}, "notes": ["A Bader charge is not an oxidation state: in a salt it's usually smaller, and in an alloy it also counts how the atoms share the space.", "Our own script averages the atoms' charges, and gives any maximum of the density on a bond between two like atoms of a non-metal or metalloid to those atoms.", "Electrons between the atoms, as in an electride, count as an atom's unless the density has a maximum there.", "The values leave out spin–orbit coupling."], "caution": "The crystal's structure or ground state is in some doubt; see the notes after the results.", "values": {"mean_charges_e": {"La": 1.53, "V": 1.07, "Ir": -1.83}, "mean_basin_volumes_Å3": {"La": 20.9, "V": 11.0, "Ir": 26.0}}, "structure": {"cell": {"a": 4.262, "c": 10.434}, "sites": [["La", "2a", 0, 0, 0], ["V", "4d", 0, 0.5, 0.25], ["Ir", "4e", 0, 0, 0.3688]], "relaxed_in": "r²SCAN", "starting_structure": "a calculated one from the Alexandria database"}, "ground_state": {"method": "r²SCAN", "program": "our DFT code", "energy_above_hull_meV_per_atom": 67, "magnetic_order": "antiferromagnetic"}, "notes_on_the_results": {"notes": ["The remaining notes are on the crystal's structure and ground state.", "Only some starts reach its moments, and DFT often gives such a metal moments that the real one lacks, so this one's may not be real."]}, "run_times": {"this_property": ["Our DFT code, r²SCAN single point with Bader charges (10 atoms, 486 k-points, spin-polarised): 22 s on 16 vCPUs (AMD EPYC)."]}}